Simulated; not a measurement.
{"formula": "BaZnSnS4", "space_group": "Fdd2", "property": "point defect", "of": {"defect": "Sn on Zn's site", "site": ["Zn", "16b", 0.1115, 0.1246, 0.7501]}, "method": {"name": "HSE06 supercell at one k-point, with the atoms held where r²SCAN+rVV10 left them after a search in PBEsol, and corrected for its size", "program": "VASP 6.6.1, with our DFT code for the band gap and the permittivities, and pydefect 0.10.1 for the correction"}, "notes": ["Charges from +2 to 0 were calculated, in a supercell of 56 atoms whose images lie 12.4 Å apart. There, at one mean-value k-point, away from Γ, VASP relaxed 13 defect structures with PBEsol, and then, with r²SCAN+rVV10, the best at each charge that the defect held. A relaxation stops, often at its first step in the second functional, once it is predicted to gain under 4 meV more in the first or 8 meV in the second, and that gain is counted. One that runs out of steps may have up to 50 meV left. The size correction (after Kumagai and Oba) uses a static permittivity of 7.5 to 9.1 by axis. Of two sites it is on the one that is lowest at a charge of +2, by 0.13 eV in PBEsol. Its other charges were started only there, and on another site its levels may differ.", "Only the nearest neighbours are listed, so longer bonds may be left out.", "The remaining notes are on the crystal's structure and ground state.", "The gap in r²SCAN+rVV10 is typically 20 to 30% too narrow, by our tests."], "caution": "Some of these results are doubtful; see the notes after them.", "structure": {"cell": {"a": 21.391, "b": 21.868, "c": 12.689}, "sites": [["Ba", "8a", 0, 0, 0.0034], ["Ba", "8a", 0, 0, 0.5], ["Ba", "16b", 0.001, 0.2482, 0.0019], ["Zn", "16b", 0.0723, 0.1253, 0.2143], ["Zn", "16b", 0.1115, 0.1246, 0.7501], ["Sn", "16b", 0.0701, 0.375, 0.2917], ["Sn", "16b", 0.1132, 0.3757, 0.752], ["S", "16b", 0.0277, 0.3759, 0.6327], ["S", "16b", 0.0327, 0.124, 0.8718], ["S", "16b", 0.0457, 0.1261, 0.3886], ["S", "16b", 0.0482, 0.3742, 0.1083], ["S", "16b", 0.1248, 0.4573, 0.3776], ["S", "16b", 0.1263, 0.4569, 0.8791], ["S", "16b", 0.125, 0.0431, 0.1294], ["S", "16b", 0.1245, 0.0432, 0.6266]], "relaxed_in": "r²SCAN+rVV10", "starting_structure": "a measured one from the Crystallography Open Database"}, "values": {"host_band_gap_eV": 3.42, "stable_charges": [2, 1, 0], "further_charges_may_be_stable": true, "transition_levels": [{"charges": "+2/+1", "above_valence_band_eV": 1.61, "below_conduction_band_eV": 1.81}, {"charges": "+1/0", "above_valence_band_eV": 1.62, "below_conduction_band_eV": 1.8}]}, "ground_state": {"method": "r²SCAN+rVV10", "program": "our DFT code", "energy_above_hull_meV_per_atom": 10, "magnetic_order": "none"}, "notes_on_the_results": {"notes": ["VASP then ran HSE06 on three of the defect's structures and on the perfect cell, with the atoms held. Those are the states that were stable in r²SCAN or might become so, and the hybrid hasn't tested any other charge. The valence-band top is the perfect cell's highest level, moved by r²SCAN's step from its k-point to the true top, and the gap of 3.4 eV is HSE06's by our DFT code. These values leave out spin–orbit coupling, which narrows the ground state's gap by 0.02 eV.", "As the Fermi level rises through the gap, the defect's charge goes from +2 to +1, then 0. (+2/+1) lies 1.61 eV above the valence-band top and 1.81 eV below the conduction-band bottom. (+1/0) lies 1.62 eV above the valence-band top and 1.80 eV below the conduction-band bottom. No negative state was found to be stable in the gap.", "Counting from the valence-band top, the study from r²SCAN+rVV10's energies, in the same gap, has (+2/+1) at 1.49 eV; (+1/0) at 1.58 eV.", "At a charge of +2, it has 4 S at 2.35 to 2.43 Å, where Zn had 4 S at 2.29 to 2.39 Å. At a charge of +1, with one unpaired electron and 76% of the atoms' spin on one Sn and two S, it has 4 S at 2.52 to 2.65 Å, where Zn had 4 S at 2.29 to 2.39 Å, and lies 0.3 Å off the site. At a charge of 0, it has 4 S at 2.60 to 2.93 Å, where Zn had 4 S at 2.29 to 2.39 Å, and lies 0.7 Å off the site, and one S atom has moved 1.0 Å away from the defect's site.", "No run was made at a negative charge, since the search stops where PBEsol shows no level of the defect's own for more electrons, so such a state isn't ruled out.", "The charge +1 is stable by only 0.01 eV, which is within this method's error, so it may not be stable at all. HSE06 often makes so wide a gap too narrow, by a few tenths of an eV or, in the widest, by over 2 eV, so levels may lie further from one edge or both than is given, and one just inside the true gap may be missed."], "on_the_method": {"known_error": "This sort of defect wasn't checked systematically, but donors' levels deeper than 0.1 eV were 0.3 eV from measured ones on average, and anion vacancies' 0.5 eV."}}, "run_times": {"this_property": ["Our DFT code, r²SCAN single point, 2 runs (56 atoms): 15 s (2×2×2 k-mesh) and 43 s (3×3×3 k-mesh) on 16 vCPUs (AMD EPYC).", "Our DFT code, r²SCAN single point with band energies, 2 runs (56 atoms, 2×2×2 k-mesh): 27 s (bands at 4 k-points) and 60 s (bands at 35 k-points) on 16 vCPUs (AMD EPYC).", "Our DFT code, HSE06 single point with band energies (56 atoms, 4 k-points, bands at 1 k-point): 11 min on 32 vCPUs (Intel Xeon).", "Our DFT code, r²SCAN single point with band energies (56 atoms, 3×3×3 k-mesh, bands at 4 k-points): 83 s on 16 vCPUs (Intel Xeon).", "Our DFT code, r²SCAN DFPT Γ-point phonons, permittivity and Born charges with their ground state (56 atoms, 16 k-points, further k-points of its own for the field's response): 20 min on 16 vCPUs (Intel Xeon).", "pydefect, finite-size charge corrections, 12 runs: 2 to 3 s each on 4 vCPUs, summing to 25 s.", "Its runs, timed or not, include those on the perfect crystal, and the semilocal search for the defect's structures."]}}